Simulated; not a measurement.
{"formula": "Ti3SiN4", "space_group": "Pm-3m", "property": "band gap", "method": {"name": "HSE06, without phonons or spin–orbit coupling", "program": "dft", "known_error": "In our tests HSE06 left no gap in two magnets that are measured to have one of about 1 eV or more."}, "notes": ["The calculation keeps the crystal's symmetry, so it could miss a gap that needs orbitals or charges to order, or atoms to pair."], "caution": "Some of these results are doubtful; see the notes after them.", "structure": {"cell": {"a": 4.228}, "sites": [["Ti", "3c", 0, 0.5, 0.5], ["Si", "1a", 0, 0, 0], ["N", "1b", 0.5, 0.5, 0.5], ["N", "3d", 0.5, 0, 0]], "relaxed_in": "r²SCAN", "starting_structure": "an ordered model of a disordered alloy, made by putting other elements into a structure from the Materials Project or the Crystallography Open Database and relaxing it with the learned potential PET-OMat"}, "values": {"band_gap_eV": 0.0, "sizes_of_the_largest_moments_within_atomic_spheres_μB": {"Ti": 0.27}}, "ground_state": {"method": "r²SCAN", "program": "dft", "energy_above_hull_meV_per_atom": 467, "band_gap_eV": 0.0, "magnetic_order": "antiferromagnetic", "kind_of_order_is_decided_in_this_method": false}, "notes_on_the_results": {"notes": ["HSE06's run for the gap ends with other moments than the ground state's: the net moment per formula unit goes from 0.00 to 0.38 μB.", "The remaining notes are on the crystal's structure and ground state.", "The magnetic order is undecided, since the lowest states are too close to rank with confidence. Only some starts reach its moments, and DFT often gives such a metal moments that the real one lacks, so this one's may not be real."]}, "run_times": {"this_property": ["HSE06 single point with band energies, 2 runs (16 atoms, 5×5×5 k-mesh, bands at 10 k-points, spin-polarised): 7.5 to 10 min each on 16 vCPUs (AMD EPYC).", "PBEsol+U single point, 2 runs (16 atoms, 16 k-points, spin-polarised): 8 to 21 s each on 4 vCPUs (AMD EPYC).", "PBEsol+U search for the lowest filling of the orbitals (16 atoms, 16 k-points, spin-polarised, light settings): 49 s on 4 vCPUs (AMD EPYC).", "PBEsol+U single point (16 atoms, 16 k-points, spin-polarised): 7 s on 4 vCPUs (AMD EPYC).", "Together these used 4.8 vCPU-hours."]}}